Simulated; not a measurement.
{"formula": "La5Al2Sn5", "space_group": "C2/m", "property": "Mössbauer parameters", "of": {"nucleus": "119Sn"}, "method": {"name": "r²SCAN", "program": "dft", "known_error": "In our tests its isomer shifts missed 27 measured ones by 0.12 mm/s on average, and its splittings were typically a quarter off, and too large for tin(II)."}, "notes": ["The parameters are for atoms at rest. Velocities are for the γ ray of 23.87 keV. The splitting has the sign of eQVzz, for the excited level's tabulated quadrupole moment Q of −132 mb (Stone, IAEA, INDC(NDS)-0833, 2021). A site's number counts its element's sites in the structure's order.", "The isomer shift is against CaSnO₃ or SnO₂, from the density at the nucleus by a straight line that is fitted to the measured shifts of 27 sites. How well it ranks similar crystals hasn't been tested.", "Spin–orbit coupling is left out, which can move the gradients at and beside Sn. In our tests it moved some heavy elements' by next to nothing, and Bi's in Bi₂Se₃ by over half."], "structure": {"cell": {"a": 16.416, "b": 4.558, "c": 12.559, "beta": 130.48}, "sites": [["La", "2a", 0, 0, 0], ["La", "4i", 0.1088, 0, 0.4231], ["La", "4i", 0.1978, 0, 0.827], ["Al", "4i", 0.3586, 0, 0.7419], ["Sn", "2d", 0, 0.5, 0.5], ["Sn", "4i", 0.2528, 0, 0.3161], ["Sn", "4i", 0.4358, 0, 0.1435]], "relaxed_in": "r²SCAN", "starting_structure": "a calculated one from the Alexandria database"}, "values": {"sites": {"Sn1": {"isomer_shift_mm_per_s": 2.27, "quadrupole_splitting_mm_per_s": -2.37, "Vzz_1e21_V_per_m2": 26.1, "asymmetry": 0.77, "Vzz_axis": "at 21° to its shortest bond (to Sn)"}, "Sn2": {"isomer_shift_mm_per_s": 1.84, "quadrupole_splitting_mm_per_s": 0.94, "Vzz_1e21_V_per_m2": -11.1, "asymmetry": 0.32, "Vzz_axis": "along c"}, "Sn3": {"isomer_shift_mm_per_s": 1.93, "quadrupole_splitting_mm_per_s": 0.87, "Vzz_1e21_V_per_m2": -9.61, "asymmetry": 0.78, "Vzz_axis": "along b"}}, "mean_isomer_shift_mm_per_s": 1.96}, "ground_state": {"method": "r²SCAN", "program": "dft", "energy_above_hull_meV_per_atom": 29, "magnetic_order": "none"}, "notes_on_the_results": {"notes": ["By Löwdin's projections, Sn1's valence shell holds 1.49 s and 2.74 p electrons, of which the p orbital along the axis of Vzz holds 0.70 electrons, and the two across it 1.02 each on average; Sn2's valence shell holds 1.27 s and 2.95 p electrons, of which the p orbital along the axis of Vzz holds 1.11 electrons, and the two across it 0.92 each on average; Sn3's valence shell holds 1.36 s and 3.03 p electrons, of which the p orbital along the axis of Vzz holds 1.11 electrons, and the two across it 0.96 each on average. These counts move charge from anions to cations, so they compare only between sites with like neighbours, and to about 0.03 electron. In our tests such counts followed large changes of a gradient, but not always those of about 10%. In a few test crystals an s electron was worth about +3.6 mm/s of shift, and a p electron −0.4."]}, "run_times": {"this_property": ["r²SCAN single point with electric field gradients, 2 runs (12 atoms): 17 s (300 k-points) and 26 s (540 k-points) on 16 vCPUs (AMD EPYC).", "r²SCAN single point (12 atoms, 300 k-points): 29 s on 16 vCPUs (AMD EPYC).", "Together these used 19 vCPU-minutes."]}}